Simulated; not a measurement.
{"formula": "NH4GdP4O12", "space_group": "C2/c", "property": "effective masses", "method": {"name": "r²SCAN without spin–orbit coupling or phonons, as the bare bands' conductivity masses, averaged over each edge's carriers at 300 K", "program": "The DFT code and BoltzTraP2 26.3.1", "known_error": "We have no test on magnets or on bands as narrow as its electrons' and holes', whose masses depend strongly on the functional, and whose real carriers often hop as small polarons."}, "notes": ["A carrier's mass is the harmonic mean over directions.", "The distance to the next band is the least at one k-point, among the states within 0.1 eV of the edge.", "A density-of-states mass is that of one band with both spins which would hold as many carriers.", "Spin–orbit coupling on its heavy atoms can change the masses markedly.", "The moments are held in their order, which a real crystal may have lost at 300 K. Another order, even of nearly the same energy, can halve or double a heavy mass.", "Values are capped at 50 mₑ. A heavier mass is only rough, and the interpolation's noise can make it far too light.", "Coordinates of k are in the reciprocal axes of the conventional cell.", "The remaining notes are on the crystal's structure and ground state.", "The gap in r²SCAN is typically 20 to 30% too narrow, by our tests.", "r²SCAN can choose the wrong magnetic order, or give one to a crystal that really has none."], "caution": "Some of these results are doubtful; see the notes after them.", "structure": {"cell": {"a": 7.851, "b": 12.494, "c": 10.505, "beta": 110.31}, "sites": [["N", "4e", 0, 0.1804, 0.25], ["H", "8f", 0.0574, 0.1306, 0.3321], ["H", "8f", 0.0985, 0.2271, 0.2344], ["Gd", "4e", 0, 0.8801, 0.25], ["P", "8f", 0.0403, 0.3297, 0.9974], ["P", "8f", 0.2172, 0.4784, 0.437], ["O", "8f", 0.0559, 0.2441, 0.5998], ["O", "8f", 0.0689, 0.4281, 0.9104], ["O", "8f", 0.1001, 0.3737, 0.4347], ["O", "8f", 0.1453, 0.0079, 0.424], ["O", "8f", 0.2087, 0.3021, 0.1128], ["O", "8f", 0.2238, 0.0283, 0.682]], "relaxed_in": "r²SCAN", "starting_structure": "a measured one from the Crystallography Open Database"}, "values": {"electron_mass_mₑ": "over 50", "electron_masses_by_direction_mₑ": {"at 16° from the normal to the ab plane": "over 50", "at 16° from a": "over 50", "along b": "over 50"}, "electron_density_of_states_mass_mₑ": 50, "effective_density_of_conduction_states_at_300_K_per_cm3": 8.8e+21, "conduction_bottom_at": "zone-boundary point k = (0.5, 0.5, −0.5)", "distance_to_the_next_conduction_band_of_its_spin_eV": 0.0, "distance_to_the_conduction_bottom_of_the_other_spin_eV": 1.18, "hole_mass_mₑ": 11, "hole_masses_by_direction_mₑ": {"at 8° from c": 5.6, "at 8° from the normal to the bc plane": 15, "along b": 43}, "hole_density_of_states_mass_mₑ": 13, "effective_density_of_valence_states_at_300_K_per_cm3": 1.1e+21, "valence_top_at": "Γ", "distance_to_the_next_valence_band_of_its_spin_eV": 0.0, "distance_to_the_valence_top_of_the_other_spin_eV": 0.0}, "ground_state": {"method": "r²SCAN", "program": "dft", "energy_above_hull_meV_per_atom": 0, "magnetic_order": "ferromagnetic", "kind_of_order_is_decided_in_this_method": false}, "notes_on_the_results": {"notes": ["The conduction band comes within 0.02 eV of its bottom at the zone-boundary point k = (0.5, 0.5, 0) too.", "Electrons, whose edge lies at the zone-boundary point k = (0.5, 0.5, −0.5): 1400 mₑ at 16° from the normal to the ab plane, 2600 at 16° from a and 7200 along b, with a harmonic mean of 2400. Their band comes within 0.02 eV of that edge at the zone-boundary point k = (0.5, 0.5, 0), where the gap counts as direct. Their density-of-states mass, that of one band with both spins which would hold as many carriers as all their valleys do, is 49.7 mₑ. Two bands of one spin meet at the edge. The other spin's edge lies about 1.18 eV higher.", "The valence band comes within 0.02 eV of its top at the zone-boundary point k = (0.5, 0.5, 0) too.", "HSE06 puts the conduction bottom at Γ, so the electrons' masses may differ from these.", "The conduction bottom is probably gadolinium's empty 4f level, as it chiefly was in 161 of the 162 similar crystals with such heavy electrons whose edges we analysed. The electrons' masses then depend strongly on where that level falls, and in one repeat a second code's was nearly three times as heavy.", "The remaining notes are on the crystal's structure and ground state.", "The magnetic order is undecided, since the lowest states are too close to rank with confidence."]}, "run_times": {"this_property": ["r²SCAN single point with band energies, 8 runs (44 atoms, 100 k-points, spin-polarised): from 27 s (bands at 1 k-point) to 2.0 min (bands at 160 k-points) on 16 vCPUs (AMD EPYC), summing to 11 min.", "BoltzTraP2, band interpolation and Boltzmann transport (44 atoms, 27 bands, 356 irreducible k-points): 8 s on 4 vCPUs (AMD EPYC).", "Together these used 3.1 vCPU-hours."]}}